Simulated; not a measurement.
{"formula": "Ba5Al", "space_group": "P4/mmm", "property": "relaxed structure and formation energy", "method": {"name": "r²SCAN", "program": "dft", "known_error": "On alloys and other crystals with few anions or none in our tests, it missed measured formation enthalpies by 0.05 eV per atom and volumes by 1.5% on average. Its competing phases and elements may have used any of our builds. Put on one zero, their energies agreed within 0.13 meV per atom in nine of ten, but about one magnetic run in fifty ended in another state."}, "notes": ["A learned potential took the relaxation's first steps, and DFT finished it. No distortion of lower symmetry was looked for, except any that an order of spins or orbitals brings, so the crystal may be unstable against one.", "The hull is built from a list of measured and predicted phases of these elements, in the same method. Most of those were relaxed by a learned potential and then loosely by DFT, which in a few left the potential's cell as it was.", "The states at the Fermi level are averaged over about 0.1 eV.", "A label such as Ba1 counts that element's sites, in the structure's order.", "The formation energy is relative to bcc Ba and fcc Al."], "caution": "Some of these results are doubtful; see the notes after them.", "structure": {"cell": {"a": 4.232, "c": 18.908}, "sites": [["Ba", "1a", 0, 0, 0], ["Ba", "2g", 0, 0, 0.3964], ["Ba", "2h", 0.5, 0.5, 0.195], ["Al", "1d", 0.5, 0.5, 0.5]], "relaxed_in": "r²SCAN", "before_relaxation": {"source": "a calculated one from the Alexandria database", "space_group": "P4/mmm", "cell": {"a": 4.283, "c": 17.608}, "sites": [["Ba", "1a", 0, 0, 0], ["Ba", "2g", 0, 0, 0.3912], ["Ba", "2h", 0.5, 0.5, 0.1912], ["Al", "1d", 0.5, 0.5, 0.5]]}}, "values": {"formation_energy_eV_per_atom": -0.06, "energy_above_hull_meV_per_atom": 28, "cohesive_energy_eV_per_atom": 2.36, "band_gap_eV": 0.0, "states_at_fermi_level_per_eV_per_atom": 0.48, "unenhanced_sommerfeld_coefficient_mJ_per_K2_per_mol_of_atoms": 1.13, "density_g_per_cm3": 3.5, "volume_Å3_per_atom": 56.43, "magnetic_order": "antiferromagnetic", "kind_of_order_is_decided_in_this_method": true, "net_moment_μB_per_formula_unit": 0.0, "dimensions_of_bonding": 3, "is_polar": false, "nearest_neighbours_Å": {"Ba–Al": 3.58, "Ba–Ba": 3.92}, "neighbours": {"Ba1": "12 Ba (4 at 4.23 and 8 at 4.75 Å) [distorted cuboctahedron]", "Ba2": "4 Al at 3.58 Å and 9 Ba (1 at 3.92, 4 at 4.23 and 4 at 4.84 Å)", "Ba3": "12 Ba (4 at 4.23, 4 at 4.75 and 4 at 4.84 Å) [distorted cuboctahedron]", "Al": "8 Ba at 3.58 Å [cube]"}, "lowest_mixture_of_other_formulas": [{"formula": "Ba", "share_of_atoms": 0.7}, {"formula": "Ba4Al5", "space_group": "P6_3/mmc", "share_of_atoms": 0.3, "formation_energy_eV_per_atom": -0.292, "structure_is_from": "the Materials Project"}], "energy_above_that_mixture_meV_per_atom": 28}, "notes_on_the_results": {"notes": ["Another structure of this formula, one from Alexandria in space group C2/m, lies 4 meV per atom above the crystal, which counts as a tie, and has nearly the same volume.", "DFT often gives a metal weak moments that the real one lacks, so this one's may not be real."]}, "run_times": {"relaxation_and_ground_state": ["The learned potential PET-MAD, first guess at the structure, which DFT may not use (6 atoms): 12 s on 4 vCPUs (AMD EPYC).", "r²SCAN single point, 10 runs (6 atoms): from 10 s (243 k-points, light settings) to 50 s (243 k-points, spin-polarised, light settings) on 4 vCPUs (AMD EPYC), summing to 4.9 min.", "r²SCAN single point, 8 runs (12 atoms, spin-polarised, light settings): from 13 s (100 k-points) to 35 s (128 k-points) on 16 vCPUs (AMD EPYC), summing to 2.8 min.", "r²SCAN relaxation, 4 runs (spin-polarised): from 22 s (6 atoms, 144 k-points, 6 steps) to 36 s (12 atoms, 144 k-points, 4 steps) on 16 vCPUs (AMD EPYC), summing to 2.0 min.", "r²SCAN single point with band energies (12 atoms, 144 k-points, bands at 69 k-points, spin-polarised): 44 s on 16 vCPUs (AMD EPYC).", "Together these used 1.8 vCPU-hours."]}}